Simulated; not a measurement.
{"formula": "BaMgAl2Si", "space_group": "Imm2", "property": "electric field gradients and quadrupole couplings", "method": {"name": "r²SCAN", "program": "dft", "known_error": "In our tests on 74 crystals, 83 quadrupole couplings of various elements lay typically 10% from the measured ones, and within 25% four times in five, though small ones can be far off."}, "notes": ["The gradients are for atoms at rest. Vzz is the tensor's principal value of largest size. A coupling is the size of eQVzz/h, for the isotope's tabulated quadrupole moment Q (Stone, IAEA, INDC(NDS)-0833, 2021). A site's number counts its element's sites in the structure's order."], "caution": "Some of these results are doubtful; see the notes after them.", "values": {"sites": {"Ba": {"Vzz_1e21_V_per_m2": 6.38, "asymmetry": 0.35, "isotope": "137Ba", "quadrupole_coupling_size_MHz": 36.4, "highest_NQR_line_MHz": 18.6}, "Mg": {"Vzz_1e21_V_per_m2": -0.87, "asymmetry": 0.06, "isotope": "25Mg", "quadrupole_coupling_size_MHz": 4.2, "highest_NQR_line_MHz": 1.26}, "Al1": {"Vzz_1e21_V_per_m2": -1.2, "asymmetry": 0.05, "Vzz_axis": "along a", "isotope": "27Al", "quadrupole_coupling_size_MHz": 4.24, "highest_NQR_line_MHz": 1.27}, "Al2": {"Vzz_1e21_V_per_m2": 1.51, "asymmetry": 0.12, "Vzz_axis": "along a", "isotope": "27Al", "quadrupole_coupling_size_MHz": 5.34, "highest_NQR_line_MHz": 1.6}, "Si": {"Vzz_1e21_V_per_m2": -3.53, "asymmetry": 0.26}}}, "structure": {"cell": {"a": 4.601, "b": 4.628, "c": 11.124}, "sites": [["Ba", "2a", 0, 0, 0], ["Mg", "2b", 0, 0.5, 0.2574], ["Al", "2a", 0, 0, 0.6178], ["Al", "2b", 0, 0.5, 0.753], ["Si", "2a", 0, 0, 0.388]], "relaxed_in": "r²SCAN", "starting_structure": "a calculated one from the Alexandria database"}, "ground_state": {"method": "r²SCAN", "program": "dft", "energy_above_hull_meV_per_atom": 48, "magnetic_order": "none"}, "notes_on_the_results": {"notes": ["By Löwdin's projections, Al1's p orbital along the axis of Vzz holds 1.04 electrons, and the two across it 0.77 each on average; Al2's p orbital along the axis of Vzz holds 0.69 electrons, and the two across it 0.77 each on average. These counts move charge from anions to cations, so they compare only between sites with like neighbours, and to about 0.03 electron. In our tests such counts followed large changes of a gradient, but not always those of about 10%.", "At Ba, Mg and Si, a coarser mesh of k-points may change the gradient by up to a quarter, or by 0.04 × 10²¹ V/m² where it is small."]}, "run_times": {"this_property": ["r²SCAN single point with electric field gradients (5 atoms, 3,600 k-points): 13 s on 16 vCPUs (AMD EPYC).", "r²SCAN single point with electric field gradients (5 atoms, 1,600 k-points): 21 s on 4 vCPUs (AMD EPYC).", "r²SCAN single point (5 atoms, 864 k-points): 21 s on 4 vCPUs (AMD EPYC).", "Together these used 6.3 vCPU-minutes."]}}